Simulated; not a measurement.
{"formula": "LaCoC2", "space_group": "Cc", "property": "surface energy and work function", "of": {"face": "(0 0 1)", "terminations": ["half a plane of La, with C at 0.55 Å beneath it as cut", "half a plane of La, with Co at 1.40 Å beneath it as cut"]}, "method": {"name": "r²SCAN on a slab", "program": "dft", "known_error": "In our r²SCAN tests, work functions were 0.2 eV too low on average and up to 0.7 (37 faces of 16 crystals), and five elements' mean surface energies within 21% of measurement; compounds' are untested."}, "notes": ["The slab has no spin, so any moment that Co would take up at the face is left out.", "The surface stress is rough: in our test on one face of a metal, it went from 0.8 to 1.9 N/m with the mesh and the thickness.", "The cut leaves half of one plane on each side, and a face that ends in a whole plane can have very different values.", "The cut breaks 26.8 La–C (2.74 to 2.82 Å), 20.1 La–Co (3.04 to 3.08 Å), 6.7 Co–C (1.95 Å) and 6.7 La–La (3.79 Å) bonds per nm², for the two new faces together.", "The slab's two sides differ, so its energy and stress are their means, and any pair of numbers is in the order of the terminations.", "The slab is bare and stoichiometric. A learned potential (PET-OMat) chose its cut and starting positions, from which r²SCAN relaxed it, with its middle held. A reconstruction may have been missed, and no other thickness was tried."], "caution": "Some of these results are doubtful; see the notes after them.", "structure": {"cell": {"a": 5.464, "b": 5.465, "c": 7.403, "beta": 102.31}, "sites": [["La", "4a", 0, 0.075, 0], ["Co", "4a", 0.0582, 0.4271, 0.6934], ["C", "4a", 0.332, 0.1773, 0.7717], ["C", "4a", 0.4836, 0.0765, 0.9238]], "relaxed_in": "r²SCAN", "starting_structure": "a calculated one from the Materials Project", "slab": {"atoms": 32, "thickness_A": 14.5, "surface_cell": {"a": 5.46, "b": 5.46, "gamma": 90.0}}}, "values": {"mean_surface_energy_J_per_m2": 2.1, "work_function_eV": [1.99, 1.99], "mean_tensile_surface_stress_averaged_over_directions_N_per_m": 1.2, "outer_atoms_move_out_from_slab_middle_A": [{"La": -0.03}, {"La": -0.33}]}, "ground_state": {"method": "r²SCAN", "program": "dft", "energy_above_hull_meV_per_atom": 0, "magnetic_order": "none"}, "notes_on_the_results": {"notes": ["Relaxing moves La atoms by up to 1.6 Å, so the values are of a face that has rearranged, and may no longer end as it was cut.", "Another cut of this face gives 2.05 J/m², as the mean of its two sides.", "The remaining notes are on the crystal's structure and ground state.", "The ground state's bands, in r²SCAN, touch or overlap only slightly, and that functional can close a real gap."]}, "run_times": {"this_property": ["The learned potential PET-OMat, first guess at the structure, which DFT may not use (8 atoms): 7 s on 4 vCPUs (AMD EPYC).", "The learned potential PET-OMat, screening and relaxations of candidate slabs, 4 runs (at most 112 atoms): from 47 s (1 face) to 3.6 min (13 faces) on 16 vCPUs, summing to 6.4 min.", "r²SCAN relaxation in a fixed cell, 5 runs (cell with vacuum): from 80 s (16 atoms, 100 k-points, 9 steps) to 3.7 min (48 atoms, 25 k-points, 6 steps) on 16 vCPUs (AMD EPYC), summing to 11 min.", "r²SCAN single point, 10 runs: from 26 s (8 atoms, 1,764 k-points) to 2.9 min (48 atoms, 56 k-points, cell with vacuum) on 16 vCPUs (AMD EPYC), summing to 13 min.", "r²SCAN single point with band energies (32 atoms, 80 k-points, bands at 29 k-points, cell with vacuum): 2.2 min on 16 vCPUs (AMD EPYC).", "Together these used 8.8 vCPU-hours.", "These runs were for 5 cuts of its faces together."]}}